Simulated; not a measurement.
{"material": "β-Al₀.₂₅Ga₁.₇₅O₃/β-AlIn₀.₂₅Ga₀.₇₅O₃ on β-Al₀.₂₅Ga₁.₇₅O₃(010)", "family": "junctions of β-Ga₂O₃'s alloys", "design": {"substrate": "beta-Al0.25Ga1.75O3", "face": "010", "first": "beta-Al0.25Ga1.75O3", "second": "beta-AlIn0.25Ga0.75O3"}, "junction": "β-Al₀.₂₅Ga₁.₇₅O₃/β-AlIn₀.₂₅Ga₀.₇₅O₃ on β-Al₀.₂₅Ga₁.₇₅O₃(010)", "structure": "β-gallia", "substrate": "β-Al₀.₂₅Ga₁.₇₅O₃", "face": "(010)", "method": {"program": "dft", "version": "0.2.0 for most permittivities and relaxations of superlattices", "settings": "PAW at 520 eV. Each layer is relaxed in r²SCAN as a strained bulk crystal. Its band edges are those of a dielectric-dependent hybrid, which is PBE0 with its share of exact exchange set once to the inverse of the layer's electronic permittivity in r²SCAN. r²SCAN adds the shifts from a finer k-mesh and from spin–orbit coupling. The potentials at the atoms of an r²SCAN superlattice line up the two layers, whose middles are held while the interfaces relax, and the barriers are the mean of its two interfaces'."}, "check_against_measurements": {"summary": "The barrier for electrons was compared with 10 measured junctions of β-(Al,Ga)₂O₃ on β-Ga₂O₃ (Bhuiyan et al., 2020, 2021 and 2023; Wakabayashi et al., 2018), each a valence offset from photoemission plus measured gaps, with up to 52% Al, which was rounded to eighths. Its mean error was 0.07 eV in a value and 0.12 eV in a change between two junctions, but nine of the ten come from one laboratory and are uncertain by 0.15 to 0.2 eV, and four are on (100), which isn't offered here since its calculated value depends by up to 0.2 eV on where the alloy's cell is cut. The barrier for holes, on which the type of alignment rests, failed its check, and the face's effect, alloys with In or more Al, other substrates and the gaps are unchecked.", "properties": {"barrier for electrons": {"bar": "met", "least_change_taken_as_resolved": "0.2 eV"}}, "failed": {"barrier for holes": "an error in a change of 0.133 eV, against a bar of 0.06 and 0.125 for predicting no change"}}, "warnings": "An alloy is one small ordered cell, the interfaces are undoped, and the atoms don't vibrate. Whether a layer could be grown, or would relax its strain, separate or take another structure, is untested.", "definitions": "The barrier for electrons is the second layer's conduction edge less the first's, and that for holes is the first's valence edge less the second's. Of the four methods, the last is the result, and the only one that the check against measurements speaks of. The substrate only sets the lattice in the plane. Strain is positive under tension, against a lattice that in an alloy is interpolated linearly between calculated ones.", "barriers_from_the_first_layer_into_the_second_eV": {"r²SCAN": {"electrons": 0.332, "holes": -0.055}, "HSE06": {"electrons": 0.277, "holes": -0.031}, "dielectric-dependent hybrid": {"electrons": 0.357, "holes": 0.128}, "that hybrid with spin–orbit coupling": {"electrons": 0.357, "holes": 0.128}}, "calculated_alignment": "straddling (type I)", "layers": [{"material": "β-Al₀.₂₅Ga₁.₇₅O₃", "is_an_ordered_model_of_an_alloy": true, "strains_along_the_cell_vectors_in_the_plane_percent": [0.0, 0.0], "principal_strains_in_the_plane_percent": [0.0, 0.0], "strain_along_the_growth_percent": -0.18, "mean_bonds_A": {"Al–O": 1.942, "Ga–O": 1.993, "Ga–O in tetrahedra": 1.843}, "electronic_permittivity_r2scan": 3.66, "share_of_exact_exchange": 0.273, "orbitals_of_the_edges_r2scan": {"valence": {"O 2p": 0.985, "Ga 4p": 0.005, "Ga 3d": 0.006}, "conduction": {"O 2s": 0.314, "O 2p": 0.026, "Al 3s": 0.039, "Ga 4s": 0.607, "Ga 4p": 0.013}}, "gap_eV": {"r²SCAN": 3.211, "HSE06": 4.351, "dielectric-dependent hybrid": 5.309, "that hybrid with spin–orbit coupling": 5.31}, "structure_before_relaxing_A": {"symbols": ["O", "O", "O", "O", "O", "O", "O", "O", "O", "O", "O", "O", "Al", "Ga", "Ga", "Ga", "Ga", "Ga", "Ga", "Ga"], "cell": [[5.785, 0.0, 0.0], [-2.9179, 11.843862, 0.0], [0.0, 0.0, 3.023]], "positions": [[0.154896, 1.954237, 0.0], [2.752158, 2.048988, 0.0], [0.039466, 5.874555, 0.0], [2.827633, 5.969306, 0.0], [0.114941, 9.794874, 0.0], [2.712203, 9.889625, 0.0], [4.286583, 0.047375, 1.5115], [1.573892, 3.872943, 1.5115], [4.171153, 3.967694, 1.5115], [-1.304054, 7.876168, 1.5115], [1.293208, 7.970919, 1.5115], [-1.419484, 11.796486, 1.5115], [2.976424, 4.026913, 0.0], [-0.109324, 7.816949, 0.0], [1.349626, 1.895018, 1.5115], [1.517474, 9.948844, 1.5115], [4.336464, 1.065948, 0.0], [-1.469364, 10.777914, 0.0], [-0.010414, 4.855983, 1.5115], [2.877514, 6.987878, 1.5115]]}, "structure_after_relaxing_A": {"symbols": ["O", "O", "O", "O", "O", "O", "O", "O", "O", "O", "O", "O", "Al", "Ga", "Ga", "Ga", "Ga", "Ga", "Ga", "Ga"], "cell": [[5.785, 0.0, 0.0], [-2.9179, 11.843862, 0.0], [0.0, 0.0, 3.017484]], "positions": [[0.157082, 1.990999, 0.0], [2.77587, 2.116999, 0.0], [0.026928, 5.853687, 0.0], [2.831387, 5.894978, 0.0], [0.114387, 9.785463, 0.0], [2.722528, 9.902598, 0.0], [4.29579, 0.057468, 1.508742], [1.608932, 3.893944, 1.508742], [4.114843, 3.992403, 1.508742], [-1.323788, 7.848258, 1.508742], [1.297678, 7.954128, 1.508742], [-1.413045, 11.827394, 1.508742], [2.962351, 4.040322, 0.0], [-0.109235, 7.778723, 0.0], [1.374997, 1.91109, 1.508742], [1.513877, 9.958215, 1.508742], [4.33982, 1.100389, 0.0], [-1.459147, 10.781283, 0.0], [-0.02691, 4.808947, 1.508742], [2.86665, 6.941329, 1.508742]]}}, {"material": "β-AlIn₀.₂₅Ga₀.₇₅O₃", "is_an_ordered_model_of_an_alloy": true, "strains_along_the_cell_vectors_in_the_plane_percent": [0.31, -0.12], "principal_strains_in_the_plane_percent": [-0.41, 0.43], "strain_along_the_growth_percent": -0.28, "mean_bonds_A": {"In–O": 2.127, "Al–O": 1.948, "Ga–O in tetrahedra": 1.838, "Al–O in tetrahedra": 1.793}, "electronic_permittivity_r2scan": 3.4, "share_of_exact_exchange": 0.295, "orbitals_of_the_edges_r2scan": {"valence": {"O 2p": 0.98, "Al 3p": 0.007}, "conduction": {"O 2s": 0.286, "O 2p": 0.092, "In 5s": 0.164, "Al 3s": 0.136, "Al 3p": 0.008, "Ga 4s": 0.297, "Ga 4p": 0.012}}, "gap_eV": {"r²SCAN": 3.488, "HSE06": 4.597, "dielectric-dependent hybrid": 5.794, "that hybrid with spin–orbit coupling": 5.795}, "structure_before_relaxing_A": {"symbols": ["O", "O", "O", "O", "O", "O", "O", "O", "O", "O", "O", "O", "In", "Al", "Al", "Al", "Ga", "Al", "Ga", "Ga"], "cell": [[5.785, 0.0, 0.0], [-2.9179, 11.843862, 0.0], [0.0, 0.0, 3.020814]], "positions": [[0.154896, 1.954237, 0.0], [2.752158, 2.048988, 0.0], [0.039466, 5.874555, 0.0], [2.827633, 5.969306, 0.0], [0.114941, 9.794874, 0.0], [2.712203, 9.889625, 0.0], [4.286583, 0.047375, 1.510407], [1.573892, 3.872943, 1.510407], [4.171153, 3.967694, 1.510407], [-1.304054, 7.876168, 1.510407], [1.293208, 7.970919, 1.510407], [-1.419484, 11.796486, 1.510407], [2.976424, 4.026913, 0.0], [-0.109324, 7.816949, 0.0], [1.349626, 1.895018, 1.510407], [1.517474, 9.948844, 1.510407], [4.336464, 1.065948, 0.0], [-1.469364, 10.777914, 0.0], [-0.010414, 4.855983, 1.510407], [2.877514, 6.987878, 1.510407]]}, "structure_after_relaxing_A": {"symbols": ["O", "O", "O", "O", "O", "O", "O", "O", "O", "O", "O", "O", "In", "Al", "Al", "Al", "Ga", "Al", "Ga", "Ga"], "cell": [[5.785, 0.0, 0.0], [-2.9179, 11.843862, 0.0], [0.0, 0.0, 3.012678]], "positions": [[0.176498, 1.754293, 0.0], [2.657552, 1.863103, 0.0], [0.093954, 6.029705, 0.0], [2.861644, 6.162378, 0.0], [0.085771, 9.820946, 0.0], [2.68775, 9.930282, 0.0], [4.258162, -0.052039, 1.506339], [1.436778, 3.743588, 1.506339], [4.356746, 3.918207, 1.506339], [-1.202362, 7.947504, 1.506339], [1.279169, 8.095946, 1.506339], [-1.466793, 11.677781, 1.506339], [2.945532, 4.044222, 0.0], [-0.057691, 7.914269, 0.0], [1.302965, 1.718046, 1.506339], [1.490755, 9.980506, 1.506339], [4.303889, 0.982245, 0.0], [-1.496187, 10.733077, 0.0], [0.038806, 4.969435, 1.506339], [2.918058, 7.205124, 1.506339]]}}], "superlattice": {"thicknesses_A": {"β-Al₀.₂₅Ga₁.₇₅O₃": 10.6, "β-AlIn₀.₂₅Ga₀.₇₅O₃": 10.5}, "atoms_held": [2, 5, 9, 12, 16, 19, 22, 25, 29, 32, 36, 39, 44, 47, 50, 53, 58, 61, 64, 67, 71, 74, 78, 81, 85, 88, 93, 96, 100, 103, 107, 110, 113, 116, 121, 124, 127, 130, 135, 138], "structure_before_relaxing_A": {"symbols": ["O", "O", "O", "O", "O", "O", "O", "O", "O", "O", "O", "O", "O", "O", "O", "O", "O", "O", "O", "O", "O", "O", "O", "O", "O", "O", "O", "O", "O", "O", "O", "O", "O", "O", "O", "O", "O", "O", "O", "O", "O", "O", "Al", "Al", "Al", "Al", "Ga", "Ga", "Ga", "Ga", "Ga", "Ga", "Ga", "Ga", "Ga", "Ga", "Ga", "Ga", "Ga", "Ga", "Ga", "Ga", "Ga", "Ga", "Ga", "Ga", "Ga", "Ga", "Ga", "Ga", "O", "O", "O", "O", "O", "O", "O", "O", "O", "O", "O", "O", "O", "O", "O", "O", "O", "O", "O", "O", "O", "O", "O", "O", "O", "O", "O", "O", "O", "O", "O", "O", "O", "O", "O", "O", "O", "O", "O", "O", "O", "O", "In", "In", "In", "Al", "Al", "Al", "Al", "Al", "Al", "Al", "Al", "Al", "Al", "Al", "Ga", "Ga", "Ga", "Al", "Al", "Al", "Al", "Ga", "Ga", "Ga", "Ga", "Ga", "Ga", "Ga"], "cell": [[5.785, 0.0, 0.0], [-2.9179, 11.843862, 0.0], [0.0, 0.0, 21.105567]], "positions": [[0.157082, 1.990999, 0.0], [0.157082, 1.990999, 3.017484], [0.157082, 1.990999, 6.034968], [0.157082, 1.990999, 9.052452], [2.77587, 2.116999, 3.017484], [2.77587, 2.116999, 6.034968], [2.77587, 2.116999, 9.052452], [0.026928, 5.853687, 0.0], [0.026928, 5.853687, 3.017484], [0.026928, 5.853687, 6.034968], [0.026928, 5.853687, 9.052452], [2.831387, 5.894978, 3.017484], [2.831387, 5.894978, 6.034968], [2.831387, 5.894978, 9.052452], [0.114387, 9.785463, 0.0], [0.114387, 9.785463, 3.017484], [0.114387, 9.785463, 6.034968], [0.114387, 9.785463, 9.052452], [2.722528, 9.902598, 3.017484], [2.722528, 9.902598, 6.034968], [2.722528, 9.902598, 9.052452], [4.29579, 0.057468, 1.508742], [4.29579, 0.057468, 4.526226], [4.29579, 0.057468, 7.54371], [1.608932, 3.893944, 1.508742], [1.608932, 3.893944, 4.526226], [1.608932, 3.893944, 7.54371], [1.608932, 3.893944, 10.561194], [4.114843, 3.992403, 1.508742], [4.114843, 3.992403, 4.526226], [4.114843, 3.992403, 7.54371], [-1.323788, 7.848258, 1.508742], [-1.323788, 7.848258, 4.526226], [-1.323788, 7.848258, 7.54371], [-1.323788, 7.848258, 10.561194], [1.297678, 7.954128, 1.508742], [1.297678, 7.954128, 4.526226], [1.297678, 7.954128, 7.54371], [-1.413045, 11.827394, 1.508742], [-1.413045, 11.827394, 4.526226], [-1.413045, 11.827394, 7.54371], [-1.413045, 11.827394, 10.561194], [2.962351, 4.040322, 0.0], [2.962351, 4.040322, 3.017484], [2.962351, 4.040322, 6.034968], [2.962351, 4.040322, 9.052452], [-0.109235, 7.778723, 3.017484], [-0.109235, 7.778723, 6.034968], [-0.109235, 7.778723, 9.052452], [1.374997, 1.91109, 1.508742], [1.374997, 1.91109, 4.526226], [1.374997, 1.91109, 7.54371], [1.513877, 9.958215, 1.508742], [1.513877, 9.958215, 4.526226], [1.513877, 9.958215, 7.54371], [1.513877, 9.958215, 10.561194], [4.33982, 1.100389, 0.0], [4.33982, 1.100389, 3.017484], [4.33982, 1.100389, 6.034968], [4.33982, 1.100389, 9.052452], [-1.459147, 10.781283, 3.017484], [-1.459147, 10.781283, 6.034968], [-1.459147, 10.781283, 9.052452], [-0.02691, 4.808947, 1.508742], [-0.02691, 4.808947, 4.526226], [-0.02691, 4.808947, 7.54371], [2.86665, 6.941329, 1.508742], [2.86665, 6.941329, 4.526226], [2.86665, 6.941329, 7.54371], [2.86665, 6.941329, 10.561194], [0.176498, 1.754293, 12.067533], [0.176498, 1.754293, 15.080211], [0.176498, 1.754293, 18.092889], [2.657552, 1.863103, 12.067533], [2.657552, 1.863103, 15.080211], [2.657552, 1.863103, 18.092889], [2.657552, 1.863103, 0.0], [0.093954, 6.029705, 12.067533], [0.093954, 6.029705, 15.080211], [0.093954, 6.029705, 18.092889], [2.861644, 6.162378, 12.067533], [2.861644, 6.162378, 15.080211], [2.861644, 6.162378, 18.092889], [2.861644, 6.162378, 0.0], [0.085771, 9.820946, 12.067533], [0.085771, 9.820946, 15.080211], [0.085771, 9.820946, 18.092889], [2.68775, 9.930282, 12.067533], [2.68775, 9.930282, 15.080211], [2.68775, 9.930282, 18.092889], [2.68775, 9.930282, 0.0], [1.340262, 11.791823, 10.561194], [1.340262, 11.791823, 13.573872], [1.340262, 11.791823, 16.58655], [1.340262, 11.791823, 19.599228], [1.436778, 3.743588, 13.573872], [1.436778, 3.743588, 16.58655], [1.436778, 3.743588, 19.599228], [4.356746, 3.918207, 10.561194], [4.356746, 3.918207, 13.573872], [4.356746, 3.918207, 16.58655], [4.356746, 3.918207, 19.599228], [-1.202362, 7.947504, 13.573872], [-1.202362, 7.947504, 16.58655], [-1.202362, 7.947504, 19.599228], [1.279169, 8.095946, 10.561194], [1.279169, 8.095946, 13.573872], [1.279169, 8.095946, 16.58655], [1.279169, 8.095946, 19.599228], [-1.466793, 11.677781, 13.573872], [-1.466793, 11.677781, 16.58655], [-1.466793, 11.677781, 19.599228], [2.945532, 4.044222, 12.067533], [2.945532, 4.044222, 15.080211], [2.945532, 4.044222, 18.092889], [-0.057691, 7.914269, 12.067533], [-0.057691, 7.914269, 15.080211], [-0.057691, 7.914269, 18.092889], [-0.057691, 7.914269, 0.0], [1.302965, 1.718046, 10.561194], [1.302965, 1.718046, 13.573872], [1.302965, 1.718046, 16.58655], [1.302965, 1.718046, 19.599228], [1.490755, 9.980506, 13.573872], [1.490755, 9.980506, 16.58655], [1.490755, 9.980506, 19.599228], [4.303889, 0.982245, 12.067533], [4.303889, 0.982245, 15.080211], [4.303889, 0.982245, 18.092889], [-1.496187, 10.733077, 12.067533], [-1.496187, 10.733077, 15.080211], [-1.496187, 10.733077, 18.092889], [-1.496187, 10.733077, 0.0], [0.038806, 4.969435, 10.561194], [0.038806, 4.969435, 13.573872], [0.038806, 4.969435, 16.58655], [0.038806, 4.969435, 19.599228], [2.918058, 7.205124, 13.573872], [2.918058, 7.205124, 16.58655], [2.918058, 7.205124, 19.599228]]}, "structure_after_relaxing_A": {"symbols": ["O", "O", "O", "O", "O", "O", "O", "O", "O", "O", "O", "O", "O", "O", "O", "O", "O", "O", "O", "O", "O", "O", "O", "O", "O", "O", "O", "O", "O", "O", "O", "O", "O", "O", "O", "O", "O", "O", "O", "O", "O", "O", "Al", "Al", "Al", "Al", "Ga", "Ga", "Ga", "Ga", "Ga", "Ga", "Ga", "Ga", "Ga", "Ga", "Ga", "Ga", "Ga", "Ga", "Ga", "Ga", "Ga", "Ga", "Ga", "Ga", "Ga", "Ga", "Ga", "Ga", "O", "O", "O", "O", "O", "O", "O", "O", "O", "O", "O", "O", "O", "O", "O", "O", "O", "O", "O", "O", "O", "O", "O", "O", "O", "O", "O", "O", "O", "O", "O", "O", "O", "O", "O", "O", "O", "O", "O", "O", "O", "O", "In", "In", "In", "Al", "Al", "Al", "Al", "Al", "Al", "Al", "Al", "Al", "Al", "Al", "Ga", "Ga", "Ga", "Al", "Al", "Al", "Al", "Ga", "Ga", "Ga", "Ga", "Ga", "Ga", "Ga"], "cell": [[5.785, 0.0, 0.0], [-2.9179, 11.843862, 0.0], [0.0, 0.0, 21.105567]], "positions": [[0.183525, 1.856236, -0.067958], [0.170117, 1.95355, 2.99358], [0.157082, 1.990999, 6.034968], [0.200226, 1.86805, 9.112217], [2.769905, 2.109221, 2.99872], [2.77587, 2.116999, 6.034968], [2.749862, 2.069124, 9.091699], [0.052818, 5.980874, 0.031229], [0.02845, 5.870207, 3.021556], [0.026928, 5.853687, 6.034968], [0.055635, 5.91742, 9.018744], [2.826595, 5.911164, 3.001113], [2.831387, 5.894978, 6.034968], [2.829776, 5.920137, 9.077193], [0.059119, 9.783283, -0.042491], [0.11205, 9.782255, 3.012336], [0.114387, 9.785463, 6.034968], [0.11459, 9.798442, 9.04485], [2.717889, 9.901167, 3.000433], [2.722528, 9.902598, 6.034968], [2.724953, 9.878914, 9.072049], [4.276244, 0.047488, 1.50971], [4.29579, 0.057468, 4.526226], [4.301332, 0.058121, 7.539666], [1.589562, 3.883456, 1.500918], [1.608932, 3.893944, 4.526226], [1.599735, 3.88391, 7.5434], [1.524136, 3.7942, 10.4228], [4.115165, 4.007275, 1.536337], [4.114843, 3.992403, 4.526226], [4.113823, 3.989302, 7.515892], [-1.301667, 7.857872, 1.445096], [-1.323788, 7.848258, 4.526226], [-1.332204, 7.855779, 7.541508], [-1.271881, 7.897425, 10.610129], [1.28779, 7.981671, 1.437405], [1.297678, 7.954128, 4.526226], [1.298005, 7.965116, 7.542868], [-1.424165, 11.746815, 1.423267], [-1.413045, 11.827394, 4.526226], [-1.410421, 11.808011, 7.554332], [-1.442647, 11.7712, 10.638473], [2.937008, 4.028124, 0.065495], [2.955293, 4.041218, 3.023215], [2.962351, 4.040322, 6.034968], [2.940103, 4.021873, 8.986556], [-0.122223, 7.798567, 2.99901], [-0.109235, 7.778723, 6.034968], [-0.116083, 7.829516, 9.052096], [1.363902, 1.853643, 1.467354], [1.374997, 1.91109, 4.526226], [1.364374, 1.880879, 7.564659], [1.523841, 9.966362, 1.465279], [1.513877, 9.958215, 4.526226], [1.518139, 9.964054, 7.550365], [1.519586, 9.97038, 10.599616], [4.323936, 1.058916, -0.020845], [4.335298, 1.092575, 3.013019], [4.33982, 1.100389, 6.034968], [4.33335, 1.089737, 9.057615], [-1.46123, 10.786193, 2.994378], [-1.459147, 10.781283, 6.034968], [-1.466729, 10.786272, 9.086622], [-0.031454, 4.854672, 1.493544], [-0.02691, 4.808947, 4.526226], [-0.033347, 4.823367, 7.54618], [2.871108, 6.966093, 1.490202], [2.86665, 6.941329, 4.526226], [2.859987, 6.947291, 7.544148], [2.887135, 7.059926, 10.536205], [0.183577, 1.841041, 12.071401], [0.176498, 1.754293, 15.080211], [0.17574, 1.801326, 18.097907], [2.675655, 1.895776, 12.074754], [2.657552, 1.863103, 15.080211], [2.669531, 1.881131, 18.089945], [2.748068, 2.063177, -0.047323], [0.050687, 5.956694, 12.033277], [0.093954, 6.029705, 15.080211], [0.059043, 5.974884, 18.129549], [2.834195, 6.124629, 12.101561], [2.861644, 6.162378, 15.080211], [2.839896, 6.141112, 18.069476], [2.818516, 5.921196, -0.028686], [0.065839, 9.802415, 12.10457], [0.085771, 9.820946, 15.080211], [0.075518, 9.805054, 18.115256], [2.723168, 9.944666, 12.143158], [2.68775, 9.930282, 15.080211], [2.681587, 9.952362, 18.087857], [2.715754, 9.950423, -0.081123], [1.351715, 11.865873, 10.543496], [1.343436, 11.801522, 13.564507], [1.340262, 11.791823, 16.58655], [1.332589, 11.805376, 19.61449], [1.457492, 3.748528, 13.555391], [1.436778, 3.743588, 16.58655], [1.515217, 3.796505, 19.73108], [4.226745, 3.961182, 10.331274], [4.352653, 3.906667, 13.551229], [4.356746, 3.918207, 16.58655], [4.225219, 3.97872, 19.820733], [-1.19961, 7.920802, 13.580337], [-1.202362, 7.947504, 16.58655], [-1.237998, 7.876878, 19.605098], [1.277771, 8.004246, 10.61933], [1.27362, 8.084892, 13.579946], [1.279169, 8.095946, 16.58655], [1.280361, 8.050714, 19.599816], [-1.45746, 11.710263, 13.594384], [-1.466793, 11.677781, 16.58655], [-1.44223, 11.732432, 19.581674], [2.978146, 4.046331, 12.002889], [2.945532, 4.044222, 15.080211], [2.97002, 4.046272, 18.148391], [-0.072821, 7.864879, 12.07436], [-0.057691, 7.914269, 15.080211], [-0.073598, 7.876332, 18.111149], [-0.086733, 7.849465, -0.008146], [1.352393, 1.812476, 10.5851], [1.314577, 1.753499, 13.586109], [1.302965, 1.718046, 16.58655], [1.347762, 1.789054, 19.582707], [1.484641, 9.977732, 13.591881], [1.490755, 9.980506, 16.58655], [1.481668, 9.964348, 19.578523], [4.330424, 1.01733, 12.074863], [4.303889, 0.982245, 15.080211], [4.317549, 0.980638, 18.097827], [-1.476025, 10.760518, 12.103291], [-1.496187, 10.733077, 15.080211], [-1.495751, 10.742852, 18.096516], [-1.478707, 10.750525, -0.047954], [0.009675, 4.879126, 10.520942], [0.044001, 4.952649, 13.576667], [0.038806, 4.969435, 16.58655], [0.010222, 4.904668, 19.653269], [2.913639, 7.199456, 13.575463], [2.918058, 7.205124, 16.58655], [2.892958, 7.084213, 19.635739]]}}, "run_times": ["r²SCAN relaxation of a strained layer in the DFT code, 2 runs (20 atoms): 49 to 60 s each on 16 vCPUs (AMD EPYC, Intel Xeon).", "r²SCAN bands and permittivity of a strained layer in the DFT code, 2 runs (20 atoms): 147 to 200 s each on 16 vCPUs (Intel Xeon).", "r²SCAN, HSE06, dielectric-dependent hybrid and spin–orbit levels of a strained layer in the DFT code, 2 runs (20 atoms): 112 to 144 s each on 16 vCPUs (AMD EPYC).", "r²SCAN relaxation of the superlattice (140 atoms): 92 s on 16 vCPUs (AMD EPYC)."]}